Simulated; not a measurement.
{"formula": "Al7BN8", "space_group": "Cm", "property": "a dopant's or impurity's charge states, levels and formation energy", "of": {"defect": "Ta on Al's site", "site": ["Al", "4b", 0.3422, 0.2447, 0.1726]}, "series": ["Guests on Al's site in Al7BN8 (Cm)", "Ta on Al's site in different crystals"], "results": {"r²SCAN": {"method": {"name": "r²SCAN supercell at one k-point, searched from several starting structures in PBEsol, corrected for its size, and set against HSE06's band edges, with the energies of the states that are stable or nearly so from a larger supercell of 240 atoms", "program": "VASP 6.6.1 for the supercells and the alignment of the band edges, and our DFT code for the host's permittivities, gap in HSE06 and competing phases, with our own scripts for the search, the relaxations and the size correction", "known_error": "As it's run here, against 33 measured levels of 4d and 5d metals on a site (21 in Si or Ge), this method was 0.18 eV off on average, or 14% of the gap (35% at worst), and mostly too high, where guessing mid-gap is 26% off. Any that it didn't find in the gap (5) count as at its edge. That passed our mark. The tests of the method as it's run here weren't blind: the calculation, and our rules for which values count, were refined after results on those cases had been seen, though nothing was fitted to them. Formation energies were checked only for 8 interstitial 3d metals in Si, and were 0.43 eV (16%) from measured ones on average, and mostly too low.", "formation_energies": "They are VASP's, all lowered by 0.13 eV, which is our DFT code's difference from it on single points at a charge of +2, each with its own elements. That is because VASP's PAW files here are lighter."}, "values": {"host_band_gap_in_HSE06_eV": 5.08, "stable_charges": [2, 1, 0, -1, -2], "transition_levels": [{"charges": "+2/+1", "above_valence_band_eV": 3.27, "below_conduction_band_eV": 1.81}, {"charges": "+1/0", "above_valence_band_eV": 3.62, "below_conduction_band_eV": 1.47}, {"charges": "0/-1", "above_valence_band_eV": 4.26, "below_conduction_band_eV": 0.83}, {"charges": "-1/-2", "above_valence_band_eV": 4.88, "below_conduction_band_eV": 0.21}], "formation_energy_with_fermi_level_at_valence_band_top_eV": {"+2": -3.82, "+1": -0.55, "0": 3.07, "-1": 7.33, "-2": 12.21, "-3": 17.37, "-4": 23.2}, "formation_energy_with_fermi_level_in_mid_gap_eV": 1.27, "growth_for_these_energies": {"favours_the_defect": "most", "chemical_potentials_from_elements_at_0_K_eV": {"Ta": -0.86, "Al": -1.42}, "in_equilibrium_with": ["the phases into which the crystal would decompose, in its place", "solid TaN from the Materials Project", "solid AlN from the Materials Project"]}, "unpaired_electrons": {"+2": 0, "+1": 1, "0": 0, "-1": 1, "-2": null}, "capture_of_a_carrier": {"charge_before": 1, "captures": "hole", "zero_phonon_line_eV": 3.27, "relaxation_energy_eV": 1.3, "mean_phonon_energy_meV": 71, "huang_rhys_factor": 18.3, "classical_barrier_to_nonradiative_capture_eV": 0.75, "emission_peak_if_radiative_eV": 1.97, "emission_width_at_300_K_eV": 0.76}}, "bader_charges": {"method": "Bader's partition of r²SCAN's density in our DFT code, on VASP's structures and spins, in units of e. They are usually much smaller than formal charges.", "by_the_cell's_charge": {"+2": {"guest": 2.52, "atom_that_it_replaces": 2.5, "nearest_neighbours": [{"element": "N", "count": 4, "mean_charge": -2.1, "in_the_perfect_crystal": -2.45}]}, "+1": {"guest": 2.17, "atom_that_it_replaces": 2.5, "nearest_neighbours": [{"element": "N", "count": 4, "mean_charge": -2.19, "in_the_perfect_crystal": -2.45}]}, "0": {"guest": 1.68, "atom_that_it_replaces": 2.5, "nearest_neighbours": [{"element": "N", "count": 4, "mean_charge": -2.23, "in_the_perfect_crystal": -2.45}]}, "−1": {"guest": 1.22, "atom_that_it_replaces": 2.5, "nearest_neighbours": [{"element": "N", "count": 4, "mean_charge": -2.29, "in_the_perfect_crystal": -2.45}]}, "−2": {"guest": 1.33, "atom_that_it_replaces": 2.5, "nearest_neighbours": [{"element": "B", "count": 1, "mean_charge": 1.36, "in_the_perfect_crystal": 2.16}, {"element": "N", "count": 4, "mean_charge": -2.29, "in_the_perfect_crystal": -2.45}]}}}, "second_code": {"method": "Our DFT code repeated the stable states in r²SCAN as single points on VASP's structures and spins, with its own PAW files and its own energies of the elements. It then searched each for a lower electronic state, with the spin free and the atoms held. The structures, the band edges, any change in a larger supercell and any hydrogen-like estimate are taken from the first calculation, so those aren't checked.", "levels_above_valence_band": {"(+2/+1)": {"VASP_eV": 3.27, "dft_eV": 3.31, "difference_as_percent_of_the_gap": 0.8}, "(+1/0)": {"VASP_eV": 3.62, "dft_eV": 3.63, "difference_as_percent_of_the_gap": 0.2}, "(0/−1)": {"VASP_eV": 4.26, "dft_eV": 4.26, "difference_as_percent_of_the_gap": 0.1}, "(−1/−2)": {"VASP_eV": 4.88, "dft_eV": 4.84, "difference_as_percent_of_the_gap": -0.8}}, "formation_energy_from_the_elements_in_mid_gap": {"VASP_eV": 1.96, "dft_eV": 1.83, "difference_as_percent": -6.7}, "search_by_charge": {"+2": "It found no state more than 0.05 eV lower.", "+1": "It found no state more than 0.05 eV lower.", "0": "It found no state more than 0.05 eV lower.", "−1": "It found no state more than 0.05 eV lower.", "−2": "It found no state more than 0.05 eV lower."}}, "g0w0": {"method": "Our DFT code ran G₀W₀ from r²SCAN, without spin–orbit coupling, on the host's own cell, with a k-mesh of 3×3×3, and on the defect's closed shells, with the supercell's 96 sites and one k-point. A closed shell's quasiparticle gives the level with the atoms held, and our own code corrects that for the cell's size, taking its charge as a point. VASP's energy of the relaxation that follows is added where an electron leaves, and subtracted where one arrives. A level that takes several electrons at once is the mean of its steps. These levels weren't converged in the cell's size or checked against measurements, and a d or f level can depend strongly on the functional from which G₀W₀ starts.", "host's_gap_eV": 5.84, "levels": {"(+2/+1)": {"r²SCAN's_level_as_percent_of_HSE06's_gap": 64, "G₀W₀'s_level_above_its_valence_band_eV": 3.54, "as_percent_of_its_gap": 61, "steps": [{"from_charge": 2, "to_charge": 1, "G₀W₀'s_level_with_the_atoms_held_eV": 4.55, "r²SCAN's_relaxation_energy_eV": 1.04, "change_in_a_larger_supercell_eV": 0.03}]}, "(+1/0)": {"r²SCAN's_level_as_percent_of_HSE06's_gap": 71, "G₀W₀'s_level_above_its_valence_band_eV": 3.83, "as_percent_of_its_gap": 66, "steps": [{"from_charge": 0, "to_charge": 1, "G₀W₀'s_level_with_the_atoms_held_eV": 2.87, "r²SCAN's_relaxation_energy_eV": 0.93, "change_in_a_larger_supercell_eV": 0.03}]}, "(0/−1)": {"r²SCAN's_level_as_percent_of_HSE06's_gap": 84, "G₀W₀'s_level_above_its_valence_band_eV": 4.59, "as_percent_of_its_gap": 79, "steps": [{"from_charge": 0, "to_charge": -1, "G₀W₀'s_level_with_the_atoms_held_eV": 5.39, "r²SCAN's_relaxation_energy_eV": 0.84, "change_in_a_larger_supercell_eV": 0.04}]}, "(−1/−2)": {"r²SCAN's_level_as_percent_of_HSE06's_gap": 96, "G₀W₀'s_level_above_its_valence_band_eV": 5.15, "as_percent_of_its_gap": 88, "steps": [{"from_charge": -2, "to_charge": -1, "G₀W₀'s_level_with_the_atoms_held_eV": 3.81, "r²SCAN's_relaxation_energy_eV": 1.39, "change_in_a_larger_supercell_eV": -0.05}]}}}}, "HSE06": {"method": {"name": "HSE06 supercell at one k-point, with the atoms relaxed from where r²SCAN left them after a search in PBEsol, and corrected for its size, with r²SCAN's changes of energy in a larger supercell of 240 atoms", "program": "Our DFT code, after the semilocal runs in VASP 6.6.1, with our own scripts for the search, the relaxations and the size correction", "known_error": "As it's run here, against 33 measured levels of 4d and 5d metals on a site (21 in Si or Ge), this method was 0.12 eV off on average, or 10% of the gap (32% at worst), and mostly too high, where guessing mid-gap is 26% off. Any that it didn't find in the gap (6) count as at its edge. That passed our mark. The tests of the method as it's run here weren't blind: the calculation, and our rules for which values count, were refined after results on those cases had been seen, though nothing was fitted to them."}, "values": {"host_band_gap_eV": 5.04, "stable_charges": [2, 1, 0, -1, -2], "transition_levels": [{"charges": "+2/+1", "above_valence_band_eV": 3.19, "below_conduction_band_eV": 1.85}, {"charges": "+1/0", "above_valence_band_eV": 3.48, "below_conduction_band_eV": 1.57}, {"charges": "0/-1", "above_valence_band_eV": 4.16, "below_conduction_band_eV": 0.89}, {"charges": "-1/-2", "above_valence_band_eV": 4.74, "below_conduction_band_eV": 0.31}], "capture_of_a_carrier": {"charge_before": 1, "captures": "hole", "zero_phonon_line_eV": 3.19, "relaxation_energy_eV": 1.29, "mean_phonon_energy_meV": null, "huang_rhys_factor": null, "classical_barrier_to_nonradiative_capture_eV": null, "emission_peak_if_radiative_eV": 1.9, "emission_width_at_300_K_eV": null}}}, "DD-RSH-CAM": {"method": {"name": "DD-RSH-CAM supercell at one k-point, with the atoms relaxed from where r²SCAN left them after a search in PBEsol, and corrected for its size, with r²SCAN's changes of energy in a larger supercell of 240 atoms", "program": "Our DFT code, after the semilocal runs in VASP 6.6.1, with our own scripts for the search, the relaxations and the size correction", "known_error": "As it's run here, against 31 measured levels of 4d and 5d metals on a site (21 in Si or Ge), this method was 0.17 eV off on average, or 13% of the gap (32% at worst), and mostly too high, where guessing mid-gap is 25% off. Any that it didn't find in the gap (6) count as at its edge. That passed our mark. It gave no value for 2 more. The tests of the method as it's run here weren't blind: the calculation, and our rules for which values count, were refined after results on those cases had been seen, though nothing was fitted to them."}, "values": {"host_band_gap_eV": 5.89, "stable_charges": [2, 1, 0, -1, -2, -3], "transition_levels": [{"charges": "+2/+1", "above_valence_band_eV": 3.84, "below_conduction_band_eV": 2.06}, {"charges": "+1/0", "above_valence_band_eV": 4.1, "below_conduction_band_eV": 1.79}, {"charges": "0/-1", "above_valence_band_eV": 4.71, "below_conduction_band_eV": 1.19}, {"charges": "-1/-2", "above_valence_band_eV": 5.34, "below_conduction_band_eV": 0.55}, {"charges": "-2/-3", "above_valence_band_eV": 5.64, "below_conduction_band_eV": 0.26}], "capture_of_a_carrier": {"charge_before": 1, "captures": "hole", "zero_phonon_line_eV": 3.84, "relaxation_energy_eV": 1.41, "mean_phonon_energy_meV": null, "huang_rhys_factor": null, "classical_barrier_to_nonradiative_capture_eV": null, "emission_peak_if_radiative_eV": 2.43, "emission_width_at_300_K_eV": null}}}}, "agreement": "The functionals r²SCAN, HSE06 and DD-RSH-CAM agree that this defect can turn positive (a donor level) or negative (an acceptor level), but not on its charges: in r²SCAN and HSE06 it is stable at a charge of +2, +1, 0, −1 and −2; in DD-RSH-CAM at +2, +1, 0, −1, −2 and −3. A level counts here however deep it is, and needn't dope the crystal. Of the levels that can be compared, (−1/−2) differs most: r²SCAN, HSE06 and DD-RSH-CAM put it 96%, 94% and 91% of the way up their gaps, and differ by 5% of the gap. These results aren't independent: the hybrids start from r²SCAN's structures and spins, or from each other's, and try no other charge, and r²SCAN takes HSE06's band edges.", "formation_energy_from_the_elements_in_mid_gap": {"about": "The guest comes from its element at 0 K, and any atom that it replaces returns to its own, so no compound limits their chemical potentials. The Fermi level is in the middle of HSE06's gap, and each method has its own lowest charge there. The elements have r²SCAN's structures and magnetic orders in each method, but for weak moments and moves worth under 0.05 eV, and any change that r²SCAN found in a larger supercell is added in each. Unless it's noted otherwise, the r²SCAN and rev-vdW-DF2 values are VASP's, shifted by our DFT code's difference from it on single points in r²SCAN. The HSE06 value comes from the same code and supercells as its levels, with no dispersion forces. The rev-vdW-DF2 value comes from single points in VASP on r²SCAN's structures and spins, at each charge within 0.5 eV of the lowest in r²SCAN. HSE06's and rev-vdW-DF2's formation energies haven't been checked against measurements. HSE06's value rests on elemental Ta, and a hybrid is poorly suited to a metal with partly filled d bands.", "r²SCAN": {"program": "VASP, shifted towards our DFT code", "charge": 2, "energy_eV": 1.83}, "HSE06": {"program": "our DFT code", "charge": 2, "energy_eV": 1.9, "by_charge_with_fermi_level_at_valence_band_top_eV": {"+2": -3.15, "+1": 0.04, "0": 3.52, "−1": 7.68, "−2": 12.42}}, "rev-vdW-DF2": {"program": "VASP, shifted towards our DFT code", "charge": 2, "energy_eV": 2.18}, "agreement": {"on_the_sign": "they agree", "spread_eV": 0.35, "spread_as_percent_of_the_mean_size": 18}}, "explaining_quantities": {"about": "These are for the first supercell, and the charges that came out stable, except those whose energy is only an estimate. Each functional relaxes from the last one's structure, and stops once it's predicted to gain under 8 meV more (16 in r²SCAN, after its first step), so distances may be a few hundredths of an Å off its own minimum, or still the last one's. One k-point can split bonds that should be equal, by as much as 6% for a soft centre in a narrow gap, and so a splitting of that size doesn't show a real distortion. A guest's move off its site may be false too. Orbitals are Kohn–Sham ones at the supercell's one k-point, which misses the band edges, and count from that functional's own valence-band top with no correction for the cell's charge, so they aren't transition levels. The nearest atoms needn't all be bonded.", "host_band_edges_on_r²SCAN's_structure_with_the_mean_potentials_aligned": {"r²SCAN": {"valence_band_top_eV": 0.0, "conduction_band_bottom_eV": 4.35}, "HSE06": {"valence_band_top_eV": -0.65, "conduction_band_bottom_eV": 4.43}}, "host_static_permittivity_in_r²SCAN_principal_values": [8.9, 9.5, 9.6], "r²SCAN": {"moments_and_shares": "within VASP's atomic spheres", "nearest_atoms_of_the_replaced_atom_Å": {"N": [1.85, 1.88, 1.93, 1.93]}, "by_charge": {"+2": {"nearest_atoms_Å": {"N": [1.86, 1.96, 1.97, 1.98]}, "guest_off_its_site_Å": 0.11, "largest_move_of_a_host_atom_Å": 0.48, "the_cell's_moment_μB": 0, "highest_filled_orbital": {"eV": -0.27, "percent_on_the_guest": 0}, "lowest_empty_orbital": {"eV": 3.69, "percent_on_the_guest": 72}}, "+1": {"nearest_atoms_Å": {"N": [1.99, 2.0, 2.02, 2.03]}, "guest_off_its_site_Å": 0.13, "largest_move_of_a_host_atom_Å": 0.18, "the_cell's_moment_μB": 1, "moment_on_the_guest_μB": 0.47, "highest_filled_orbital": {"eV": 2.28, "percent_on_the_guest": 63}, "lowest_empty_orbital": {"eV": 3.69, "percent_on_the_guest": 63}}, "0": {"nearest_atoms_Å": {"N": [1.98, 2.02, 2.03, 2.06]}, "guest_off_its_site_Å": 0.14, "largest_move_of_a_host_atom_Å": 0.24, "the_cell's_moment_μB": 0, "highest_filled_orbital": {"eV": 2.54, "percent_on_the_guest": 46}, "lowest_empty_orbital": {"eV": 3.94, "percent_on_the_guest": 66}}, "-1": {"nearest_atoms_Å": {"N": [2.01, 2.06, 2.1, 2.11]}, "guest_off_its_site_Å": 0.28, "largest_move_of_a_host_atom_Å": 0.28, "the_cell's_moment_μB": 1, "moment_on_the_guest_μB": 0.46, "highest_filled_orbital": {"eV": 2.99, "percent_on_the_guest": 67}, "lowest_empty_orbital": {"eV": 4.17, "percent_on_the_guest": 73}}, "-2": {"is_settled": false, "nearest_atoms_Å": {"N": [2.04, 2.04, 2.05, 2.2], "B": [2.36]}, "guest_off_its_site_Å": 0.2, "largest_move_of_a_host_atom_Å": 0.77, "the_cell's_moment_μB": 0, "highest_filled_orbital": {"eV": 2.75, "percent_on_the_guest": 33}, "lowest_empty_orbital": {"eV": 3.98, "percent_on_the_guest": 66}}}}, "HSE06": {"moments_and_shares": "Hirshfeld's and Voronoi's, in our DFT code", "nearest_atoms_of_the_replaced_atom_Å": {"N": [1.85, 1.88, 1.93, 1.93]}, "by_charge": {"+2": {"nearest_atoms_Å": {"N": [1.86, 1.94, 1.95, 1.96]}, "guest_off_its_site_Å": 0.12, "largest_move_of_a_host_atom_Å": 0.5, "the_cell's_moment_μB": 0, "highest_filled_orbital": {"eV": -0.28, "percent_on_the_guest": 0}, "lowest_empty_orbital": {"eV": 4.66, "percent_on_the_guest": 42}}, "+1": {"nearest_atoms_Å": {"N": [1.97, 1.98, 2.0, 2.01]}, "guest_off_its_site_Å": 0.13, "largest_move_of_a_host_atom_Å": 0.15, "the_cell's_moment_μB": 1, "moment_on_the_guest_μB": 0.53, "highest_filled_orbital": {"eV": 2.54, "percent_on_the_guest": 44}, "lowest_empty_orbital": {"eV": 4.56, "percent_on_the_guest": 33}}, "0": {"nearest_atoms_Å": {"N": [1.96, 2.01, 2.02, 2.05]}, "guest_off_its_site_Å": 0.15, "largest_move_of_a_host_atom_Å": 0.24, "the_cell's_moment_μB": 0, "highest_filled_orbital": {"eV": 2.7, "percent_on_the_guest": 29}, "lowest_empty_orbital": {"eV": 4.76, "percent_on_the_guest": 37}}, "-1": {"nearest_atoms_Å": {"N": [2.01, 2.06, 2.1, 2.11]}, "guest_off_its_site_Å": 0.3, "largest_move_of_a_host_atom_Å": 0.28, "the_cell's_moment_μB": 1, "moment_on_the_guest_μB": 0.56, "highest_filled_orbital": {"eV": 3.08, "percent_on_the_guest": 44}, "lowest_empty_orbital": {"eV": 5.05, "percent_on_the_guest": 44}}, "-2": {"nearest_atoms_Å": {"N": [2.02, 2.04, 2.04, 2.19], "B": [2.36]}, "guest_off_its_site_Å": 0.2, "largest_move_of_a_host_atom_Å": 0.77, "the_cell's_moment_μB": 0, "highest_filled_orbital": {"eV": 2.96, "percent_on_the_guest": 20}, "lowest_empty_orbital": {"eV": 4.85, "percent_on_the_guest": 38}}}}, "DD-RSH-CAM": {"moments_and_shares": "Hirshfeld's and Voronoi's, in our DFT code", "nearest_atoms_of_the_replaced_atom_Å": {"N": [1.85, 1.88, 1.93, 1.93]}, "by_charge": {"+2": {"nearest_atoms_Å": {"N": [1.86, 1.94, 1.96, 1.96]}, "guest_off_its_site_Å": 0.12, "largest_move_of_a_host_atom_Å": 0.5, "the_cell's_moment_μB": 0, "highest_filled_orbital": {"eV": -0.3, "percent_on_the_guest": 0}, "lowest_empty_orbital": {"eV": 5.63, "percent_on_the_guest": 41}}, "+1": {"nearest_atoms_Å": {"N": [1.97, 1.99, 2.0, 2.01]}, "guest_off_its_site_Å": 0.13, "largest_move_of_a_host_atom_Å": 0.15, "the_cell's_moment_μB": 1, "moment_on_the_guest_μB": 0.57, "highest_filled_orbital": {"eV": 2.66, "percent_on_the_guest": 46}, "lowest_empty_orbital": {"eV": 5.57, "percent_on_the_guest": 30}}, "0": {"nearest_atoms_Å": {"N": [1.96, 2.0, 2.02, 2.05]}, "guest_off_its_site_Å": 0.14, "largest_move_of_a_host_atom_Å": 0.23, "the_cell's_moment_μB": 0, "highest_filled_orbital": {"eV": 2.96, "percent_on_the_guest": 29}, "lowest_empty_orbital": {"eV": 5.77, "percent_on_the_guest": 36}}, "-1": {"nearest_atoms_Å": {"N": [2.0, 2.05, 2.08, 2.1]}, "guest_off_its_site_Å": 0.28, "largest_move_of_a_host_atom_Å": 0.27, "the_cell's_moment_μB": 1, "moment_on_the_guest_μB": 0.59, "highest_filled_orbital": {"eV": 3.3, "percent_on_the_guest": 43}, "lowest_empty_orbital": {"eV": 6.11, "percent_on_the_guest": 41}}, "-2": {"nearest_atoms_Å": {"N": [2.02, 2.03, 2.04, 2.2], "B": [2.36]}, "guest_off_its_site_Å": 0.2, "largest_move_of_a_host_atom_Å": 0.76, "the_cell's_moment_μB": 0, "highest_filled_orbital": {"eV": 3.2, "percent_on_the_guest": 20}, "lowest_empty_orbital": {"eV": 5.82, "percent_on_the_guest": 38}}, "-3": {"nearest_atoms_Å": {"N": [2.02, 2.14, 2.17, 2.22], "B": [2.34]}, "guest_off_its_site_Å": 0.31, "largest_move_of_a_host_atom_Å": 0.76, "the_cell's_moment_μB": 1, "moment_on_the_guest_μB": 0.58, "highest_filled_orbital": {"eV": 3.62, "percent_on_the_guest": 43}, "lowest_empty_orbital": {"eV": 6.25, "percent_on_the_guest": 31}}}}}, "structure": {"host": {"relaxed_in": "r²SCAN", "relaxed_by": "our DFT code", "cell": {"a": 9.766, "b": 6.092, "c": 7.183, "beta": 132.7}, "sites": [["Al", "2a", 0, 0, 0], ["Al", "2a", 0.0951, 0, 0.6771], ["Al", "2a", 0.5158, 0, 0.004], ["Al", "4b", 0.2637, 0.2519, 0.5113], ["Al", "4b", 0.3422, 0.2447, 0.1726], ["B", "2a", 0.5887, 0, 0.6741], ["N", "2a", 0.3234, 0, 0.0039], ["N", "2a", 0.4203, 0, 0.671], ["N", "2a", 0.7938, 0, 0.9766], ["N", "2a", 0.9055, 0, 0.6749], ["N", "4b", 0.0727, 0.2707, 0.5221], ["N", "4b", 0.1504, 0.2458, 0.1743]], "starting_structure": "an ordered model of a disordered alloy, made by putting other elements into a structure from the Materials Project or the Crystallography Open Database and relaxing it with the learned potential PET-OMat"}, "defect_in_r²SCAN": {"supercell_vectors_Å": [[9.766, 0.0, 0.005], [4.883, -9.137, 0.003], [-0.018, 0.0, -10.558]], "the_16_nearest_atoms_from_the_guest_by_charge_Å": {"+2": [["N", 0.65, 0.24, 1.73], ["N", 0.61, -1.64, -0.88], ["N", 0.44, 1.58, -1.08], ["N", -1.98, -0.06, 0.06], ["N", 2.93, -0.01, 0.0], ["Al", 2.39, 1.53, -0.9], ["Al", -2.48, 1.54, -0.89], ["Al", -0.08, -1.59, -2.64], ["Al", 2.5, 0.03, 1.82], ["B", -0.13, 1.53, -2.69], ["Al", -0.09, -3.11, 0.06], ["Al", 2.54, -1.59, -0.88], ["Al", -0.07, 3.12, 0.06], ["Al", -2.5, -0.04, 1.9], ["Al", -0.06, 1.62, 2.73], ["Al", -2.62, -1.6, -0.89]], "+1": [["N", 0.61, -1.62, -0.98], ["N", -2.0, -0.03, -0.02], ["N", 0.46, -0.24, 1.96], ["N", 0.39, 1.58, -1.22], ["N", 2.84, -0.01, -0.04], ["Al", 2.31, 1.53, -0.97], ["Al", 2.4, -0.04, 1.79], ["Al", -0.08, 1.52, 2.63], ["Al", -0.09, 3.07, -0.03], ["Al", -2.5, 1.53, -0.97], ["Al", -0.1, -3.1, -0.04], ["Al", 2.5, -1.59, -0.96], ["Al", -2.55, -0.03, 1.79], ["B", -0.14, -1.62, 2.67], ["Al", -0.1, -1.57, -2.71], ["B", -0.16, 1.52, -2.77]], "0": [["N", -1.97, -0.06, -0.05], ["N", 0.66, -1.62, -1.0], ["N", 0.47, -0.37, 1.94], ["N", 0.41, 1.52, -1.34], ["Al", 0.01, 1.49, 2.48], ["N", 2.89, -0.05, -0.07], ["Al", 2.31, 1.49, -0.97], ["Al", 0.0, 2.94, -0.01], ["Al", 2.39, -0.05, 1.74], ["Al", -2.45, 1.5, -1.01], ["Al", -2.51, -0.06, 1.77], ["B", -0.11, -1.67, 2.62], ["Al", -0.05, -3.12, -0.07], ["Al", 2.53, -1.62, -0.99], ["Al", -0.05, -1.59, -2.73], ["B", -0.11, 1.47, -2.82]], "-1": [["N", 0.38, -0.45, 1.93], ["N", 0.34, 1.47, -1.41], ["N", -2.09, -0.16, -0.11], ["N", 0.49, -1.74, -1.08], ["N", 2.76, -0.14, -0.12], ["Al", -0.13, 1.45, 2.38], ["Al", 2.2, 1.44, -1.01], ["Al", 2.27, -0.09, 1.7], ["Al", -0.15, 2.83, -0.03], ["Al", 2.36, -1.7, -1.04], ["Al", -2.55, 1.4, -1.02], ["Al", -2.61, -0.11, 1.69], ["B", -0.23, -1.74, 2.58], ["Al", -0.19, -3.18, -0.13], ["B", -0.22, 1.41, -2.86], ["Al", -0.19, -1.67, -2.78]], "-2, not settled": [["N", 0.66, -1.53, -1.18], ["N", 0.49, -0.33, 1.96], ["N", -2.04, 0.05, -0.18], ["N", 0.33, 1.65, -1.42], ["B", -0.35, -1.56, 1.74], ["Al", -0.02, 1.56, 2.36], ["N", 2.84, 0.04, -0.14], ["Al", 2.35, 0.03, 1.69], ["Al", 2.21, 1.57, -1.06], ["Al", -0.16, -2.9, -0.18], ["Al", -0.08, 3.0, -0.11], ["Al", -2.59, 0.03, 1.62], ["Al", 2.5, -1.52, -1.1], ["Al", -2.49, 1.6, -1.1], ["Al", -2.63, -1.48, -1.09], ["Al", -0.07, -1.47, -2.88]]}}}, "notes": {"on all the methods": ["Charges from +2 to −4 were calculated, in a supercell of 96 atoms whose images lie 9.8 Å apart. There, at one mean-value k-point, away from Γ, VASP relaxed 198 defect structures with PBEsol, and then, with r²SCAN, the best at each charge that the defect held. A relaxation stops, often at its first step in the second functional, once it is predicted to gain under 4 meV more in the first or 8 meV in the second (16 after its first step), and that gain is counted. One that runs out of steps may have up to 50 meV left. The size correction (after Kumagai and Oba) uses a static permittivity of 8.9 to 9.6 by axis. Of the structures in PBEsol, 68 began from random distortions on the reported site, at charges of +2, +1, 0, −1, −2, −3 and −4. Where PBEsol left other forms near the best there, the lowest few were relaxed in r²SCAN too. That stage, with its finds carried to nearby charges, lowered the first supercell's own state by 0.33 eV at +2. Since the first supercell's size can decide between close structures, two more of them, at a charge of −3, were relaxed in r²SCAN in a larger one too. So were three that came of relaxing a winner's structure at a nearby charge in the first supercell, at charges of −1, −2 and −4. For the charge −2 such a structure lies 0.21 eV (4% of HSE06's gap) below the earlier choice there, and 0.12 eV below it in the first supercell. It began from a structure that had won at −3, and takes the earlier one's place in both cells. For the charge −3 such a structure lies 0.30 eV (6% of HSE06's gap) below the earlier choice there, and 0.12 eV below it in the first supercell. It takes that one's place in both cells. A structure that was replaced didn't go on to the hybrids, in which it could be the lower. Each of three sites of Al had its own search through the charges. The numbers here are for the site Al5, on which the defect costs least in r²SCAN, to within 0.05 eV, at a charge of 0. Of the five sites that Al has, only three were calculated.", "The levels on the other sites are only for information, and are from r²SCAN's energies in the first supercell, counted from HSE06's valence-band top. On Al4 it costs 0.02 eV less in mid-gap, and has (+2/+1) at 3.57 eV; (+1/0) at 3.64 eV; (0/−1) at 4.16 eV; (−1/−2) at 4.93 eV. On Al3 it costs 0.62 eV more in mid-gap, and has (+2/+1) at 3.12 eV; (+1/0) at 4.04 eV; (0/−2) at 4.71 eV.", "Only the nearest neighbours are listed, so longer bonds may be left out.", "An element's sites are numbered in the order in which the structure lists them.", "Every value leaves out spin–orbit coupling, which in r²SCAN hardly changes the host's gap. It is strong in the 5d shell of Ta, so any level or spin that involves that shell is less sure.", "The host was relaxed with its symmetry kept. On a coarser k-mesh that both codes took, VASP's gap with the supercell's PAW files differs from our DFT code's in HSE06 by −0.005 eV (−0.1%), and in DD-RSH-CAM by −0.019 eV (−0.3%).", "DD-RSH-CAM's share of exact exchange comes from the electronic permittivity in r²SCAN, and wasn't made self-consistent. Fitted to the screening in the random-phase approximation on r²SCAN's bands, its inverse range is 1.45 Å⁻¹.", "The search can still miss a lower structure. In 91 settled defects of a random sample, twelve further random starting structures at each charge that they held lowered the least energy at some Fermi level by over 0.1 eV in 11, in r²SCAN's first supercell. The median of those falls was 0.4 eV (17% of the gap), and the largest 1.9 eV. Counting unstable charges too, 27 of 424 states fell by over 0.1 eV. This record's values include no such further random structures.", "At a charge of +2, the stage with random starts replaced the search's earlier state, for a gain of under 0.5 eV. That earlier state didn't go on to any larger supercell or hybrid, where it could be the lower. ", "To scale any error here, 0.1 eV is 2% of this crystal's gap in HSE06. The tests and other runs of ours that the methods' notes cite mostly used earlier builds of the programs."], "on r²SCAN": ["Aligned by the mean electrostatic potential, HSE06's valence-band top lies 0.65 eV below r²SCAN's, and its conduction-band bottom 0.08 eV above r²SCAN's, whose gap is 4.35 eV with the supercell's settings. Unless it is said below, a deep level stays put while those edges move, so its depth changes by that edge's shift.", "With r²SCAN, VASP also relaxed the states that are stable or nearly so in a larger supercell, of 240 atoms whose images lie 14.4 Å apart, and corrected them likewise. That changed their energies by −0.07 eV at +2, −0.05 eV at +1, −0.02 eV at 0, +0.02 eV at −1, −0.03 eV at −2 and +0.02 eV at −3. The results include those changes, while the structures and the relaxation that follows a capture are the first cell's. Any other charge takes the change of the nearest one that was repeated, or of that one's earlier structure where the larger cell chose another. Counting from the valence-band top, and with the structures that the larger cell chose, the first cell alone gave (+2/+1) at 3.24 eV; (+1/0) at 3.59 eV; (0/−1) at 4.22 eV; (−1/−2) at 4.93 eV.", "At a charge of +2, it has 4 N at 1.86 to 1.98 Å, where Al had 4 N at 1.85 to 1.93 Å. At a charge of +1, with one unpaired electron and 73% of the atoms' spin on one Ta, it has 4 N at 1.99 to 2.03 Å, where Al had 4 N at 1.85 to 1.93 Å. At a charge of 0, it has 4 N at 1.98 to 2.06 Å, where Al had 4 N at 1.85 to 1.93 Å. At a charge of −1, with one unpaired electron and 71% of the atoms' spin on one Ta, it has 4 N at 2.01 to 2.11 Å, where Al had 4 N at 1.85 to 1.93 Å, and lies 0.3 Å off the site. At a charge of −2, it has 4 N at 2.04 to 2.20 Å and 1 B at 2.36 Å, where Al had 4 N at 1.85 to 1.93 Å, and one B atom has moved 0.8 Å towards the defect's site.", "These energies put the crystal 135 meV per atom above its competing phases of other formulas, so it is taken as level with them, which narrows the chemical potentials' range or fixes them.", "At a charge of +1 the defect can capture a hole from the valence-band top, which frees 3.27 eV. The atoms then move, by 3.2 amu^½ Å in mass-weighted distance, and give 1.30 eV to phonons, so the emission peaks at 1.97 eV. Of that relaxation, 0.31 eV is the correction for the cell's size, mostly for the ions' polarisation beyond it. The motion and its forces are only those within the cell. By the forces that set off that motion, the phonons' mean energy is 71 meV, and so the Huang–Rhys factor is 18. That makes the band 0.72 eV wide at half its height in the cold, and 0.76 eV at 300 K. The two states' parabolas cross 0.75 eV up, which is the classical barrier to capture without light. Any error in HSE06's gap passes into these energies. Stiff modes rule the phonons' mean energy, so the Huang–Rhys factor is a lower bound. This isn't the light of a transition within Ta's own d or f shells, which wasn't calculated. In our tests of an earlier version of this method in GaN, emission peaks were 0.15 to 0.9 eV too low, or 4 to 26% of its gap.", "Where Ta has a partly filled d or f shell, its levels are less sure, since r²SCAN misplaces such a shell. The spin isn't settled, since in the first supercell, with two unpaired electrons the charge of −2 lies only about 0.11 eV higher than with none. That near the conduction-band bottom, and at so high a charge, (−1/−2) may not lie in the gap at all, given the error of the correction for the cell's size.", "N₂ is taken as no richer than at 1000 K and 1 bar, and all else is at 0 K. With the Fermi level less than 1.91 eV above the valence-band top its energy is below zero, so it would form until it had pushed the Fermi level back. No growth is in equilibrium with so unstable a crystal. ", "The size correction reaches 2.3 eV in the first supercell, so the energy at a charge of −4 is less sure. By this method, the last electron at a charge of −2 is bound hardly more deeply, if at all, than one that traps itself in the perfect crystal, which gains perhaps 0.32 eV with its self-interaction avoided. So it may belong or pass to the host, and that charge may not be stable. HSE06 often makes so wide a gap too narrow, by a few tenths of an eV or, in the widest, by over 2 eV, so levels may lie further from one edge or both than is given, and one just inside the true gap may be missed. The edges' error also passes into the formation energies of charged states, and of those with a shallow or localised carrier.", "The chemical potentials rest on energies at 0 K in r²SCAN, by our DFT code, of the elements, the host and any competing phases, each relaxed within its symmetry and searched for lower magnetic states in small cells. Those phases were picked from lists of known and predicted crystals by earlier calculations and learned potentials' estimates, so one may have been missed. Unmeasured cells that seem to be only the host with a little of the guest weren't counted.", "The formation energy depends only on the difference between the two chemical potentials, and other pairs may give the same."], "on HSE06": ["Our DFT code then relaxed the perfect cell and eight of the defect's structures in HSE06, on the same lattice. The perfect cell's atoms moved by up to 0.01 Å, which gained 0.01 eV, and the defect's structures were given the same moves beforehand. The valence-band top and the gap of 5.04 eV are HSE06's by our DFT code for the crystal's own cell, whose atoms were relaxed likewise, but on a k-mesh and with its symmetry kept. That narrowed the gap by 0.04 eV.", "At each structure's end our DFT code searched for a lower electronic state, with the net spin free. The atoms were held in that search, so it can miss a state that is lower only once they have moved. For the states that count it found none more than 0.03 eV lower.", "With r²SCAN, VASP also relaxed the states that are stable or nearly so in a larger supercell, of 240 atoms whose images lie 14.4 Å apart, and corrected them likewise. That changed their energies by −0.07 eV at +2, −0.05 eV at +1, −0.02 eV at 0, +0.02 eV at −1, −0.03 eV at −2 and +0.02 eV at −3. HSE06 wasn't run in that cell, and its energies at those charges are given the same changes. Any other charge takes the change of the nearest one that was repeated, or of that one's earlier structure where the larger cell chose another.", "As the Fermi level rises through the gap, the defect's charge goes from +2 to +1, then 0, then −1, then −2. (+2/+1) lies 3.19 eV above the valence-band top and 1.85 eV below the conduction-band bottom. (+1/0) lies 3.48 eV above the valence-band top and 1.57 eV below the conduction-band bottom. (0/−1) lies 4.16 eV above the valence-band top and 0.89 eV below the conduction-band bottom. (−1/−2) lies 4.74 eV above the valence-band top and 0.31 eV below the conduction-band bottom.", "Counting from the valence-band top, the study from r²SCAN's energies, in HSE06's gap of 5.08 eV on r²SCAN's structure, has (+2/+1) at 3.27 eV; (+1/0) at 3.62 eV; (0/−1) at 4.26 eV; (−1/−2) at 4.88 eV.", "At a charge of +2, it has 4 N at 1.86 to 1.96 Å, where Al had 4 N at 1.85 to 1.93 Å. At a charge of +1, with one unpaired electron and 54% of the atoms' spin on one Ta, it has 4 N at 1.97 to 2.01 Å, where Al had 4 N at 1.85 to 1.93 Å. At a charge of 0, it has 4 N at 1.96 to 2.05 Å, where Al had 4 N at 1.85 to 1.93 Å. At a charge of −1, with one unpaired electron and 54% of the atoms' spin on one Ta, it has 4 N at 2.01 to 2.11 Å, where Al had 4 N at 1.85 to 1.93 Å, and lies 0.3 Å off the site. At a charge of −2, it has 4 N at 2.02 to 2.19 Å and 1 B at 2.36 Å, where Al had 4 N at 1.85 to 1.93 Å, and one B atom has moved 0.8 Å towards the defect's site.", "The defect's own relaxation in HSE06 gained 0.03 eV at +2, 0.03 eV at +1, 0.01 eV at 0, 0.02 eV at −1, 0.02 eV at −2, 0.02 eV at −3 and 0.02 eV at −4.", "At a charge of +1 the defect can capture a hole from the valence-band top, which frees 3.19 eV. The atoms then move, by 3.3 amu^½ Å in mass-weighted distance, and give 1.29 eV to phonons, so the emission peaks at 1.90 eV. Of that relaxation, 0.31 eV is the correction for the cell's size, mostly for the ions' polarisation beyond it. The motion and its forces are only those within the cell. Any error in HSE06's gap passes into these energies. So this capture's relaxation probably includes a step from one well to another, which one pair of parabolas doesn't describe, and no phonon energy, Huang–Rhys factor, barrier or width is given. This isn't the light of a transition within Ta's own d or f shells, which wasn't calculated. This hybrid's light, as it's calculated here, wasn't checked against measurement.", "Where Ta has a partly filled d or f shell, its levels are less sure, since its starting structures and spins come from semilocal functionals, and a hybrid too can misplace such a shell.", "In the study in r²SCAN, the last electron at a charge of −2 is bound hardly more deeply, if at all, than one that traps itself in the perfect crystal, which gains perhaps 0.32 eV with its self-interaction avoided. So it may belong or pass to the host, and that charge may not be stable. HSE06 often makes so wide a gap too narrow, by a few tenths of an eV or, in the widest, by over 2 eV, so levels may lie further from one edge or both than is given, and one just inside the true gap may be missed."], "on DD-RSH-CAM": ["Our DFT code then relaxed the perfect cell and nine of the defect's structures in DD-RSH-CAM, on the same lattice. The perfect cell's atoms hardly moved. The valence-band top and the gap of 5.89 eV are DD-RSH-CAM's by our DFT code for the crystal's own cell, whose atoms were relaxed likewise, but on a k-mesh and with its symmetry kept. That hardly changed the gap. DD-RSH-CAM's share of exact exchange falls from 100% at short range to 23% at long range, which is the inverse of the crystal's electronic permittivity, and is half way between at 0.3 Å.", "At each structure's end our DFT code searched for a lower electronic state, with the net spin free. The atoms were held in that search, so it can miss a state that is lower only once they have moved. For the states that count it found none more than 0.03 eV lower.", "With r²SCAN, VASP also relaxed the states that are stable or nearly so in a larger supercell, of 240 atoms whose images lie 14.4 Å apart, and corrected them likewise. That changed their energies by −0.07 eV at +2, −0.05 eV at +1, −0.02 eV at 0, +0.02 eV at −1, −0.03 eV at −2 and +0.02 eV at −3. DD-RSH-CAM wasn't run in that cell, and its energies at those charges are given the same changes. Any other charge takes the change of the nearest one that was repeated, or of that one's earlier structure where the larger cell chose another.", "As the Fermi level rises through the gap, the defect's charge goes from +2 to +1, then 0, then −1, then −2, then −3. (+2/+1) lies 3.84 eV above the valence-band top and 2.06 eV below the conduction-band bottom. (+1/0) lies 4.10 eV above the valence-band top and 1.79 eV below the conduction-band bottom. (0/−1) lies 4.71 eV above the valence-band top and 1.19 eV below the conduction-band bottom. (−1/−2) lies 5.34 eV above the valence-band top and 0.55 eV below the conduction-band bottom. (−2/−3) lies 5.64 eV above the valence-band top and 0.26 eV below the conduction-band bottom.", "Counting from the valence-band top, the study from r²SCAN's energies, in HSE06's gap of 5.1 eV, has (+2/+1) at 3.27 eV; (+1/0) at 3.62 eV; (0/−1) at 4.26 eV; (−1/−2) at 4.88 eV. That puts (+2/+1) 1.81 eV, (+1/0) 1.47 eV, (0/−1) 0.83 eV and (−1/−2) 0.21 eV below HSE06's conduction-band bottom.", "At a charge of +2, it has 4 N at 1.86 to 1.96 Å, where Al had 4 N at 1.85 to 1.93 Å. At a charge of +1, with one unpaired electron and 57% of the atoms' spin on one Ta, it has 4 N at 1.97 to 2.01 Å, where Al had 4 N at 1.85 to 1.93 Å. At a charge of 0, it has 4 N at 1.96 to 2.05 Å, where Al had 4 N at 1.85 to 1.93 Å. At a charge of −1, with one unpaired electron and 55% of the atoms' spin on one Ta, it has 4 N at 2.00 to 2.10 Å, where Al had 4 N at 1.85 to 1.93 Å, and lies 0.3 Å off the site. At a charge of −2, it has 4 N at 2.02 to 2.20 Å and 1 B at 2.36 Å, where Al had 4 N at 1.85 to 1.93 Å, and one B atom has moved 0.8 Å towards the defect's site.", "The defect's own relaxation in DD-RSH-CAM gained 0.04 eV at +2, 0.03 eV at +1, 0.02 eV at 0, 0.02 eV at −1, 0.03 eV at −2, 0.03 eV at −3 and 0.03 eV at −4.", "At a charge of +1 the defect can capture a hole from the valence-band top, which frees 3.84 eV. The atoms then move, by 3.3 amu^½ Å in mass-weighted distance, and give 1.41 eV to phonons, so the emission peaks at 2.43 eV. Of that relaxation, 0.31 eV is the correction for the cell's size, mostly for the ions' polarisation beyond it. The motion and its forces are only those within the cell. Any error in DD-RSH-CAM's gap passes into these energies. So this capture's relaxation probably includes a step from one well to another, which one pair of parabolas doesn't describe, and no phonon energy, Huang–Rhys factor, barrier or width is given. This isn't the light of a transition within Ta's own d or f shells, which wasn't calculated. This hybrid's light, as it's calculated here, wasn't checked against measurement.", "Where Ta has a partly filled d or f shell, its levels are less sure, since its starting structures and spins come from semilocal functionals, and a hybrid too can misplace such a shell. That near the conduction-band bottom, and at so high a charge, (−2/−3) may not lie in the gap at all, given the error of the correction for the cell's size.", "In the study in r²SCAN, the last electron at a charge of −2 and −3 is bound hardly more deeply, if at all, than one that traps itself in the perfect crystal, which gains perhaps 0.32 eV with its self-interaction avoided. So it may belong or pass to the host, and those charges may not be stable."]}, "run_times": ["HSE06 single point, with a search for lower states, in our DFT code, 2 runs (96 atoms): 156 to 224 s each on 8 vCPUs (AMD EPYC, Intel Xeon).", "HSE06 relaxation, with a search for lower states, in our DFT code, 9 runs (96 atoms): 151 to 4,075 s each on 8 vCPUs (AMD EPYC, Intel Xeon).", "HSE06 band edges of the host in our DFT code (16 atoms): 18 s on 16 vCPUs (AMD EPYC).", "HSE06 relaxation of the host's own cell in our DFT code (16 atoms): 50 s on 8 vCPUs (AMD EPYC).", "HSE06 band edges of the host in our DFT code (16 atoms): 128 s on 8 vCPUs (Intel Xeon).", "DD-RSH-CAM single point, with a search for lower states, in our DFT code, 2 runs (96 atoms): 165 to 243 s each on 8 vCPUs (AMD EPYC, Intel Xeon).", "DD-RSH-CAM relaxation, with a search for lower states, in our DFT code, 10 runs (96 atoms): 151 to 4,826 s each on 8 vCPUs (AMD EPYC, Intel Xeon).", "DD-RSH-CAM band edges of the host in our DFT code (16 atoms): 27 s on 16 vCPUs (AMD EPYC).", "DD-RSH-CAM relaxation of the host's own cell in our DFT code (16 atoms): 93 s on 8 vCPUs (AMD EPYC).", "DD-RSH-CAM band edges of the host in our DFT code (16 atoms): 83 s on 8 vCPUs (AMD EPYC).", "HSE06 single point of a reference in our DFT code, 2 runs (1 atoms): 12 to 34 s each on 8 vCPUs (AMD EPYC).", "r²SCAN single point, with a search for lower states, in our DFT code, 6 runs (96 atoms): 30 to 216 s each on 8 vCPUs (AMD EPYC, Intel Xeon).", "r²SCAN single point of a reference in our DFT code, 2 runs (1 atoms): 3 to 5 s each on 8 vCPUs (AMD EPYC).", "G₀W₀ of the host in our DFT code (16 atoms): 20 s on 16 vCPUs (AMD EPYC).", "G₀W₀ of a doped supercell in our DFT code, 3 runs (96 atoms): 51 to 70 s each on 16 vCPUs (AMD EPYC, Intel Xeon)."]}